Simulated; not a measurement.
{"formula": "BiTa7O19", "space_group": "P-6c2", "property": "vacancy", "of": {"defect": "O vacancy", "site": ["O", "4h", "1/3", "2/3", 0.1669], "charge": 0}, "method": {"name": "r²SCAN supercell, relaxed in a fixed cell", "program": "dft", "known_error": "In 25 pure metals the vacancy's energy was 0.3 eV from the measured one on average and up to 1.1 eV off, and O's in twelve oxides 0.8 eV and up to 1.9; no alloy or metallic compound was checked, and of magnetic compounds only two oxides, whose O vacancies were 0.3 and 0.9 eV too high."}, "notes": ["It is in a supercell of 162 atoms that repeats every 10.8 Å.", "In the compound the chemical potential of O is at most its element's, and wherever it is lower, the vacancy costs less by as much.", "Only the neutral defect was calculated, though in a crystal with a gap a charged one may cost less.", "An element's sites are numbered in the order in which the structure lists them.", "The values leave out spin–orbit coupling.", "The remaining notes are on the crystal's structure and ground state.", "With spin–orbit coupling a gap in r²SCAN is usually too narrow, so it needn't be nearer the real one than the gap without."], "caution": "The crystal's structure or ground state is in some doubt; see the notes after the results.", "values": {"formation_energy_with_its_atom_put_in_its_element_eV": 4.69, "the_same_with_no_atom_moved_eV": 5.61, "element_as": "O₂ molecules", "change_of_net_moment_muB": 0.0}, "structure": {"cell": {"a": 6.226, "c": 20.055}, "sites": [["Bi", "2a", 0, 0, 0], ["Ta", "2c", "1/3", "2/3", 0], ["Ta", "12l", 0.0266, 0.3341, 0.1564], ["O", "4g", 0, 0, 0.134], ["O", "4h", "1/3", "2/3", 0.1669], ["O", "6k", 0.0437, 0.2922, 0.25], ["O", "12l", 0.0991, 0.3832, 0.0571], ["O", "12l", 0.4209, 0.0875, 0.6537]], "relaxed_in": "r²SCAN", "starting_structure": "a measured one from the Crystallography Open Database"}, "ground_state": {"method": "r²SCAN", "program": "dft", "energy_above_hull_meV_per_atom": 0, "magnetic_order": "none"}, "notes_on_the_results": {"notes": ["Of the sites that DFT relaxed, the cheapest is O2.", "Relaxing moves the nearest atoms: 3 Ta by 0.08 Å inwards on average.", "The crystal's gap in r²SCAN is 3.57 eV, and the vacancy leaves 2.0 electrons in it, about 2.2 eV above the valence band.", "A learned potential (PET-OMat) gave DFT its first guesses, and found no other low minimum by pushing the atoms around this vacancy. Also relaxed: O1 from its first guess, 0.37 eV higher (its largest move is O's 0.27 Å and its highest filled level lies about 2.1 eV above the valence band); O4, 0.74 eV higher (its largest move is Bi's 0.59 Å, its shortest new contact is Bi–Ta at 3.31 Å and its highest filled level lies about 2.1 eV above the valence band); O5 from its first guess, 1.08 eV higher (its largest move is O's 0.32 Å and its highest filled level lies about 2.8 eV above the valence band); O1 from a pushed guess, 1.92 eV higher; O5 from a pushed guess, 1.92 eV higher; O3 from the undistorted crystal, 2.07 eV higher; O3 from its first guess, 2.15 eV higher.", "The remaining notes are on the crystal's structure and ground state.", "The ground state's band edges weren't searched for again with spin–orbit coupling, so its gap with that may be too wide.", "Without spin–orbit coupling, a wide gap in r²SCAN of an oxide of Bi is typically within about 10% of the measured edge of absorption."]}, "run_times": {"this_property": ["Choice of a supercell: 1 s on 16 vCPUs (Intel Xeon).", "The learned potential PET-OMat, relaxations of a supercell with a vacancy (161 atoms, 5 defect positions): 8.0 min on 16 vCPUs (AMD EPYC).", "r²SCAN relaxation in a fixed cell, 11 runs (4 k-points): from 77 s (162 atoms, 8 steps) to 4.2 min (161 atoms, 18 steps) on 16 vCPUs (AMD EPYC), summing to 26 min.", "r²SCAN single point, 27 runs: from 27 s (161 atoms, 4 k-points) to 2.6 min (161 atoms, 4 k-points, spin-polarised) on 16 vCPUs (AMD EPYC), summing to 41 min.", "r²SCAN single point (54 atoms, 12 k-points): 24 s on 4 vCPUs (AMD EPYC).", "Together these used 20 vCPU-hours.", "Its runs, timed or not, include those on the perfect crystal, but not any shared ones behind its element's energy."]}}